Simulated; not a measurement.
{"formula": "TeSeO4", "space_group": "Cc", "property": "lattice thermal conductivity", "of": {"temperature_K": 300}, "method": {"name": "the phonons' Boltzmann equation by relaxation times, with three-phonon and isotope scattering, and wave-like tunnelling between branches, on forces from r²SCAN", "program": "The DFT code and phono3py 4.13, with our own scripts for the force constants", "known_error": "In our tests near 300 K, some in PBEsol, crystals that were too anharmonic for this method or had imaginary modes came out at 0.3 to 4 times the measured value."}, "notes": ["The values leave out spin–orbit coupling.", "The remaining notes are on the crystal's structure and ground state.", "The gap in r²SCAN is typically 20 to 30% too narrow, by our tests.", "With spin–orbit coupling a gap in r²SCAN is usually too narrow, so it needn't be nearer the real one than the gap without."], "caution": "Some of these results are doubtful; see the notes after them.", "structure": {"cell": {"a": 8.078, "b": 12.558, "c": 4.462, "beta": 123.4}, "sites": [["Te", "4a", 0, 0.1107, 0], ["Se", "4a", 0.0014, 0.3777, 0.2583], ["O", "4a", 0.1881, 0.3902, 0.1809], ["O", "4a", 0.3146, 0.1068, 0.3123], ["O", "4a", 0.498, 0.4528, 0.885], ["O", "4a", 0.4988, 0.2544, 0.8238]], "relaxed_in": "r²SCAN", "starting_structure": "a measured one from the Crystallography Open Database"}, "values": {"conductivity_W_per_m_K": null}, "ground_state": {"method": "r²SCAN", "program": "dft", "energy_above_hull_meV_per_atom": 0, "magnetic_order": "none"}, "notes_on_the_results": {"notes": ["The conductivity isn't settled, since the fitted force constants give an imaginary phonon, of 7i cm⁻¹, which may be the fit's error or a real instability.", "With the imaginary modes simply left out, phono3py gives 1.8 W/(m K) at 300 K, as a mean over directions, with principal values from 0.93 to 3.1. That is by relaxation times and tunnelling, and without four-phonon scattering. It may be far off, and counts as no value. In our test in DFT, five real crystals with modes of up to 110i cm⁻¹ came out at 0.3 to 1.9 times their measured conductivities.", "In its harmonic spectrum, by frozen waves, a mode at Γ or on the zone's boundary is too soft, beside the calculation's noise, to be sure of its frequency or that it's real.", "The remaining notes are on the crystal's structure and ground state.", "The crystal's structure is within 0.1 Å of space group Ima2.", "The crystal's relaxation began in space group P1 with 12 atoms in the primitive cell, and ended within 0.03 Å of the higher symmetry of space group Cc."]}, "run_times": {"this_property": ["Drawing of randomly displaced supercells: 2 s on 4 vCPUs (AMD EPYC).", "r²SCAN single point, 110 runs: from 6 s (36 atoms, 3 k-points) to 21 s (60 atoms, 4 k-points) on 4 vCPUs (AMD EPYC), summing to 26 min.", "r²SCAN single point, 36 runs: from 6 s (48 atoms, 2×2×2 k-mesh) to 13 s (36 atoms, 18 k-points) on 16 vCPUs (AMD EPYC), summing to 5.5 min.", "r²SCAN DFPT permittivity and Born charges with their ground state (12 atoms, 45 k-points, 256-point k-mesh for the density and further k-points of its own for the field's response): 44 s on 16 vCPUs (AMD EPYC).", "phono3py and FourPhonon, phonon Boltzmann transport with three-phonon scattering and randomly sampled four-phonon processes, after a fit of force constants to given forces, unfinished (12 atoms, 770 three-phonon q-points): 3.1 min on 16 vCPUs (Intel Xeon).", "phono3py, phonon Boltzmann transport by relaxation times with three-phonon scattering, after a fit of force constants to given forces (12 atoms, 770 q-points): 6.2 min on 16 vCPUs (Intel Xeon).", "Together these used 5.9 vCPU-hours."]}}